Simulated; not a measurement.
{"material": "amorphous Al₆₈B₁₇Ca₁₅ oxide", "family": "silicate glasses and oxynitrides", "design": {"base": "Al", "second": "Ca", "second_percent": 15, "third": "B", "third_percent": 17, "fourth": null, "fourth_percent": 0, "nitrogen": 0}, "nominal_atomic_percent": {"Al": 28.04, "B": 7.01, "Ca": 6.19, "O": 58.76}, "method": "One cell of this glass, which learned potentials quenched from the melt and DFT then relaxed. One cell's values scatter about the glass's. Springs kept the hot anions from pairing. So fast a quench leaves more disorder than a real glass has, and the composition may really crystallise or unmix. VASP then calculated the cells in r²SCAN+rVV10 at one k-point, without spin. A cell counts as relaxed if no force is over 0.15 eV/Å. A learned potential proposes how the ions follow a strain or a field, and directions in which it slides are pinned. That can leave one cell's modulus a fifth too high. The moduli are Voigt's averages, an upper bound. Neighbours are counted within 1.32 times the cation's usual distance to its three nearest anions, and their means are over the cations. The mean bond length averages each kind of bond's median. The formation energy is from the elements' crystals and molecules, whose runs had their own cutoff and k-meshes, with no correction. The electrons' responses are plain r²SCAN's. The spectrum is of independent electrons on a finer mesh, with the empty bands raised by HSE06's shift. Tauc's line is fitted where α is 30,000 to 200,000 per cm, and no gap is given where it ends well below the cells' lowest transitions. The index is at 633 nm, from ε∞ in a finite field, with that spectrum's dispersion.", "check_against_measurements": {"summary": "Against measurements on dense films and bulk glasses of oxides and oxynitrides, this method's mean error, and its root-mean-square error in a change, were: density 1% low and 5% (45 cases); Young's modulus 18% low and 21% (29 cases); index 1% high and 3% (34 cases); dielectric constant κ 3% low and 37% (76 cases); Tauc gap 13% low and 23% (31 cases, and 1 with no value). Over amorphous materials of all sorts, they were 1% high and 2% for 50 bond lengths, and 1% high and 13% for 53 coordination numbers. No formation energy or thermal conductivity was compared.", "properties": {"density": {"bar": "met", "least_change_taken_as_resolved": "12%"}, "Young's modulus": {"bar": "missed, with an error in a change of 21% (23% among films), against a bar of 11% and 64% for predicting no change", "least_change_taken_as_resolved": "26%"}, "refractive index": {"bar": "missed, with an error in a change of 4.1% among films, against a bar of 3.5% and 19% for predicting no change", "least_change_taken_as_resolved": "7%"}, "dielectric constant κ": {"bar": "missed, with an error in a change of 37% (45% among films), against a bar of 15% and 90% for predicting no change", "least_change_taken_as_resolved": "45%"}, "Tauc gap": {"bar": "missed, with an error in a change of 23%, against a bar of 9% and 39% for predicting no change", "least_change_taken_as_resolved": "26%"}, "mean bond length": {"bar": "missed, with an error in a change of 2.7% among films, against a bar of 2% and 22% for predicting no change", "least_change_taken_as_resolved": "4%"}, "mean coordination number": {"bar": "missed, with an error in a change of 13% (15% among films), against a bar of 10% and 69% for predicting no change", "least_change_taken_as_resolved": "17%"}}}, "atoms_in_the_cell": {"Al": 29, "B": 7, "Ca": 6, "O": 60}, "density_g_per_cm3": 2.995, "youngs_modulus_gpa": 124.204, "mean_coordination": 4.524, "mean_bond_length_angstrom": 1.88, "formation_energy_ev_per_atom": -3.158, "bulk_modulus_gpa": 94.216, "shear_modulus_gpa": 48.506, "failures": [], "structure_from_the_learned_potential": {"cubic_cell_side_angstrom": 10.461, "positions_angstrom": {"Al": [[2.523, 1.466, 8.519], [2.707, 3.122, 1.083], [1.873, 5.985, 1.942], [5.759, 5.712, 5.883], [5.934, 4.122, 8.57], [0.761, 8.85, 1.067], [4.854, 1.59, 10.089], [4.966, 4.009, 3.257], [9.769, 6.614, 3.137], [1.154, 0.936, 2.791], [0.35, 9.45, 8.173], [5.272, 0.329, 7.167], [8.565, 6.083, 7.833], [2.138, 3.392, 3.982], [5.615, 6.854, 9.966], [9.701, 2.492, 4.52], [9.526, 10.261, 5.307], [2.278, 6.834, 7.189], [6.68, 1.672, 4.69], [3.321, 5.748, 9.954], [7.802, 4.051, 2.858], [4.401, 0.468, 2.661], [3.058, 6.168, 4.566], [0.635, 6.749, 9.42], [10.129, 3.753, 1.618], [9.295, 0.059, 0.304], [7.303, 8.995, 8.507], [4.315, 3.011, 6.183], [8.173, 5.399, 10.321]], "B": [[4.461, 8.243, 6.766], [8.927, 9.229, 2.807], [3.242, 8.491, 2.353], [0.93, 7.881, 5.072], [8.637, 4.896, 5.829], [6.865, 6.285, 2.65], [0.179, 2.393, 9.743]], "Ca": [[6.47, 9.143, 1.066], [8.193, 1.335, 8.056], [2.257, 0.135, 5.635], [3.551, 9.164, 9.694], [1.191, 3.986, 7.104], [6.158, 8.867, 4.485]], "O": [[7.867, 10.13, 9.742], [0.839, 7.731, 7.917], [2.774, 7.284, 2.868], [8.364, 1.397, 5.286], [1.913, 10.289, 8.198], [0.833, 3.12, 5.088], [9.895, 8.255, 2.356], [4.936, 0.425, 0.927], [4.794, 5.565, 4.424], [0.203, 6.849, 4.591], [6.507, 7.549, 2.752], [9.594, 5.048, 6.808], [4.357, 9.087, 2.84], [7.482, 4.901, 8.713], [5.328, 4.298, 6.896], [3.809, 3.155, 4.536], [8.398, 10.009, 1.837], [9.516, 1.642, 9.947], [6.202, 5.099, 2.327], [0.169, 5.398, 2.186], [6.059, 2.56, 9.273], [5.841, 0.515, 3.709], [4.03, 7.18, 0.208], [2.779, 0.675, 3.432], [9.598, 5.919, 9.403], [0.379, 0.161, 1.445], [4.364, 0.607, 8.639], [3.139, 2.201, 10.086], [8.262, 7.747, 7.869], [5.392, 7.415, 6.208], [8.462, 4.216, 1.067], [7.143, 6.711, 0.299], [6.504, 3.172, 3.789], [0.614, 3.289, 0.211], [10.392, 9.221, 9.936], [0.118, 0.866, 4.232], [6.849, 10.135, 7.244], [2.673, 4.861, 0.82], [1.491, 2.698, 2.416], [0.523, 9.132, 5.298], [7.524, 5.71, 6.058], [4.376, 9.546, 6.256], [2.697, 5.406, 6.2], [5.598, 1.753, 6.161], [8.72, 4.017, 4.843], [2.984, 2.266, 7.009], [2.485, 9.167, 1.415], [4.916, 5.295, 9.35], [4.232, 2.945, 1.984], [8.543, 9.269, 4.123], [2.373, 5.017, 3.422], [5.805, 8.455, 9.275], [2.281, 7.65, 5.438], [2.03, 5.767, 8.75], [1.198, 7.136, 0.574], [9.723, 10.354, 7.115], [0.875, 2.286, 8.576], [8.17, 5.897, 3.121], [3.637, 7.805, 7.75], [9.239, 2.838, 2.836]]}}, "structure_relaxed_by_dft": {"cubic_cell_side_angstrom": 10.45, "positions_angstrom": {"Al": [[2.495, 1.473, 8.483], [2.624, 3.115, 1.052], [1.879, 6.0, 1.919], [5.81, 5.689, 5.836], [5.972, 4.151, 8.529], [0.754, 8.854, 1.036], [4.828, 1.608, 10.022], [4.907, 3.999, 3.244], [9.716, 6.588, 3.102], [1.115, 0.939, 2.812], [0.328, 9.443, 8.141], [5.268, 0.356, 7.131], [8.627, 6.187, 7.852], [2.104, 3.403, 4.001], [5.665, 6.847, 10.019], [9.623, 2.41, 4.7], [9.471, 10.155, 5.254], [2.309, 6.829, 7.161], [6.652, 1.68, 4.641], [3.368, 5.748, 9.947], [7.672, 4.052, 2.663], [4.34, 0.566, 2.609], [3.076, 6.169, 4.529], [0.694, 6.736, 9.393], [10.165, 3.721, 1.741], [9.272, 0.083, 0.288], [7.297, 9.046, 8.524], [4.302, 3.028, 6.175], [8.228, 5.338, 10.293]], "B": [[4.52, 8.222, 6.738], [8.914, 9.162, 2.767], [3.242, 8.51, 2.333], [0.944, 7.843, 5.017], [8.645, 4.697, 6.131], [6.805, 6.273, 2.579], [0.166, 2.408, 9.745]], "Ca": [[6.432, 9.231, 1.08], [8.223, 1.42, 7.915], [2.269, 0.047, 5.629], [3.563, 9.154, 9.672], [1.189, 3.997, 7.084], [6.119, 8.897, 4.423]], "O": [[7.835, 10.166, 9.758], [0.872, 7.731, 7.904], [2.793, 7.287, 2.851], [8.26, 1.123, 5.108], [1.894, 10.286, 8.15], [0.789, 3.145, 5.089], [9.883, 8.209, 2.276], [4.877, 0.447, 0.872], [4.812, 5.557, 4.387], [0.252, 6.808, 4.499], [6.457, 7.536, 2.703], [9.712, 5.262, 6.809], [4.341, 9.138, 2.813], [7.542, 4.917, 8.664], [5.316, 4.315, 6.877], [3.786, 3.171, 4.531], [8.398, 10.012, 1.847], [9.483, 1.667, 9.925], [6.122, 5.079, 2.223], [0.164, 5.417, 2.128], [6.038, 2.585, 9.23], [5.792, 0.574, 3.626], [4.066, 7.177, 0.24], [2.734, 0.7, 3.433], [9.628, 5.947, 9.417], [0.36, 0.185, 1.441], [4.337, 0.616, 8.59], [3.113, 2.215, 10.045], [8.291, 7.832, 7.863], [5.452, 7.395, 6.172], [8.485, 4.089, 1.018], [7.202, 6.633, 0.335], [6.511, 3.226, 3.775], [0.621, 3.258, 0.268], [10.374, 9.245, 9.906], [0.082, 0.853, 4.241], [6.839, 10.168, 7.262], [2.683, 4.858, 0.807], [1.393, 2.726, 2.443], [0.509, 9.085, 5.25], [7.565, 5.582, 6.026], [4.417, 9.529, 6.219], [2.698, 5.402, 6.158], [5.575, 1.767, 6.111], [8.621, 3.383, 5.869], [2.966, 2.291, 6.993], [2.467, 9.184, 1.403], [4.969, 5.31, 9.352], [4.142, 2.878, 2.01], [8.536, 9.086, 4.081], [2.379, 5.011, 3.391], [5.836, 8.439, 9.31], [2.303, 7.653, 5.409], [2.084, 5.768, 8.729], [1.249, 7.152, 0.542], [9.712, 10.343, 7.058], [0.858, 2.317, 8.571], [8.109, 5.83, 3.102], [3.681, 7.79, 7.719], [9.181, 3.137, 3.128]]}}, "run_times": ["melt and quench on the learned potential PET-MAD-S 1.6 (with VASP's single points, to correct its pressure), 6 runs (97 to 104 atoms): 6,217 to 15,962 s each on 4 vCPUs (AMD EPYC).", "r²SCAN+rVV10 relaxation in VASP, 6 runs (97 to 104 atoms): 236 to 1,252 s each on 16 vCPUs (AMD EPYC).", "r²SCAN response to a field in VASP, 4 runs (97 to 102 atoms): 1,057 to 1,436 s each on 16 vCPUs (AMD EPYC).", "r²SCAN+rVV10 force constants in VASP, 4 runs (97 to 102 atoms): 419 to 794 s each on 16 vCPUs (AMD EPYC, Intel Xeon).", "r²SCAN+rVV10 elastic constants in VASP, 5 runs (97 to 104 atoms): 838 to 1,171 s each on 16 vCPUs (AMD EPYC).", "HSE06 levels in VASP, 4 runs (97 to 102 atoms): 102 to 184 s each on 16 vCPUs (AMD EPYC).", "r²SCAN optical spectrum in VASP, 4 runs (97 to 102 atoms): 313 to 749 s each on 16 vCPUs (AMD EPYC, Intel Xeon).", "r²SCAN+rVV10 elastic constants in VASP, with no result: 692 s on 16 vCPUs (AMD EPYC)."]}